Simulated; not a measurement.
{"subject": "Diffusion of one Zr adatom on Si(111), with one H on each top Si atom", "series": ["Adatoms on Si(111), with one H on each top Si atom, in which the adatom changes"], "substrate": "The cell has H₁₈Si₅₄ and one adatom, in 11.53 × 11.53 Å at 120°, and is 25.5 Å high. The slab was cut from the bulk crystal, with 3 bilayers and an H-capped back. The lowest bilayer and its H are held. Its lattice constants are r²SCAN+rVV10's. The clean slab was relaxed in each semilocal method, also from one random shake, which found nothing lower by over 0.02 eV.", "method": {"r²SCAN+rVV10": "Plane-wave PAW in the DFT code, with a cutoff of 510 eV (the middle of a smooth one), 2 × 2 k-points centred on Γ, Gaussian smearing of 0.01 eV extrapolated to zero, and a dipole correction. Spin is collinear, with a free moment. Each site and saddle is converged to 0.03 eV/Å on DFT's own forces, and each saddle's DFT curvature along its path is negative or nearly zero, unless a doubt says otherwise. Forces had an SCF tolerance of 1e-6 eV an atom, which is looser than the default. Each energy had the default, and the program's search for lower electronic states.", "rev-vdW-DF2": "Converged in the same way in the same cell, with a cutoff of 510 eV. r²SCAN+rVV10's points didn't give its barriers, so it had a search of its own, from those paths.", "PBEsol": "Converged in the same way in the same cell, with a cutoff of 510 eV. r²SCAN+rVV10's points didn't give its barriers, so it had a search of its own, from those paths.", "HSE06+D3(BJ)": "Single points on r²SCAN+rVV10's structures, at 510 eV, with the search for lower electronic states. D3 has its published weights, under which its coefficients can jump along a path, so the barriers are HSE06's without it. Only each route's highest saddle was repeated.", "search": "The learned potential PET-MAD-S v1.6.0 and then PET-OMat-S v1.0.0, corrected to this case's 477 r²SCAN+rVV10 points, proposed the structures. From 8 unlike places it found 23 sites and traced 222 paths between sites. Exchange with the surface's atoms isn't covered. Every energy here is DFT's, but which sites a saddle joins, and the stability of each point in other directions, rest on that corrected potential. Two uncorrected potentials also relaxed starts on and between the surface's caps, and gave no new low site. Routes that stop at a minimum beneath the surface weren't sought.", "left_out": "The energies have no zero-point or thermal part, and no spin–orbit coupling. The cell is neutral, and the surface has no defects but those named."}, "known_errors": ["Against 87 measured barriers on flat faces, mostly of metals, r²SCAN+rVV10's median error is 26% (0.08 eV), more often too high than too low, which misses our mark of 20%. Between cases that share an adatom or a substrate and differ by over 0.1 eV, it has the right order in 169 of 186 pairs, with a mean error of 47% of the mean difference. The measurements have errors too, and those of different laboratories sometimes differ severalfold. Only 9 of them aren't on metals (Ge(001), Si(001), TiO2(110), graphene), and there the median error is 31% (0.09 eV), or 26% in PBEsol.", "Against 26 measured adsorption energies of metal atoms, nearly all on metals, r²SCAN+rVV10's median error is 26% (0.53 eV; always guessing the measured median gives 15%), and it binds too strongly in 21. That misses our mark of 10%.", "A harder search from other starts, begun on another potential, was made for 19 random cases of this sort (4 slower ones, on the less symmetric faces above all, had not ended, and may do worse). It changed 1 of 18 barriers by over 0.03 eV (+0.12 eV), and 3 more had a value in only one of the searches. Rearranged structures are only met by chance, and it met one over 0.1 eV below the usual search's lowest in 4 of those cases. In one its lowest site was 0.1 eV (3%) lower.", "Thicker or wider slabs of this sort weren't tried with an adatom."], "meanings": "An adsorption energy is from the clean slab and the free atom, and is negative where the atom binds. A barrier for hopping is the highest saddle on the lowest route that was found from the adatom's lowest site to a copy of it, less that site's energy. A structure counts as rearranged, and not as a site, if an atom of the slab has left its place, or if the adatom lies over 2 Å below where it would touch the slab from above (by covalent radii). Hydrogen isn't counted in that height, and at a site the hydrogens may have turned, and one may have left its atom, by up to 4.2 Å.", "doubts": ["Some of these results are doubtful; see the notes after them."], "energies_eV": {"adsorption energy": {"r²SCAN+rVV10": -3.546, "rev-vdW-DF2": -3.969, "PBEsol": -4.596, "HSE06+D3(BJ)": -3.867}, "adsorption energy in the rearranged structure": {"r²SCAN+rVV10": -4.124}}, "not_found": ["r²SCAN+rVV10 has no barrier for hopping in the easiest direction, as it didn't converge on a saddle at the top of the path.", "rev-vdW-DF2 has no barrier for hopping in the easiest direction, as its search ended with no route whose site and highest saddle it had both matched to converged ones.", "PBEsol has no barrier for hopping in the easiest direction, as its search ended with no route whose site and highest saddle it had both matched to converged ones.", "r²SCAN+rVV10 has no barrier for hopping in any other direction, as it didn't converge on a saddle at the top of the path."], "agreement_between_methods": ["The adsorption energy spans 1.050 eV among these 4 methods, or 26% of their mean size.", "They agree on the sign of each energy that more than one of them gives."], "sites_and_saddles_in_r²SCAN+rVV10": {"lowest site": {"nearest_neighbours_A": "1 H at 1.87, 1 H at 2.21, 1 Si at 2.60, 1 Si at 2.61, 1 Si at 2.70, 1 Si at 2.72, 1 Si at 2.99, 1 Si at 3.01", "height_over_the_clean_slab's_outermost_atom_A": -0.36, "most_displaced_atom_of_the_slab": "H, by 3.25 Å, with its neighbours 1 Zr at 1.87 Å", "adatom's_Hirshfeld_moment_muB": 0.0, "highest_filled_and_lowest_empty_level_at_the_sampled_k_points_from_the_vacuum_eV": {"r²SCAN+rVV10": [-5.2, -4.12], "HSE06+D3(BJ)": [-5.41, -3.89]}, "atoms_around_the_adatom_A": "Zr 0.00 0.00 0.00; H 0.16 0.54 1.79; H 1.97 0.97 0.17; Si -2.43 0.68 -0.59; Si -0.01 -2.40 -1.01; Si 2.07 1.04 -1.38; Si -0.04 1.97 -1.88; Si -1.93 -1.29 -1.89; Si 1.91 -1.28 -1.93; H -3.53 0.05 0.26"}, "other site 1": {"energy_over_the_lowest_site_eV": 0.11, "nearest_neighbours_A": "1 H at 1.87, 2 H at 2.12, 3 Si at 2.62, 1 Si at 2.88, 2 Si at 3.03", "height_over_the_clean_slab's_outermost_atom_A": -0.32, "most_displaced_atom_of_the_slab": "H, by 3.39 Å, with its neighbours 1 Zr at 1.87 Å", "adatom's_Bader_charge_e": 1.59, "adatom's_Hirshfeld_moment_muB": 0.68, "cell's_moment_muB": 2.0, "atoms_around_the_adatom_A": "Zr 0.00 0.00 0.00; H -0.64 -0.37 1.71; H -1.69 1.25 0.22; H 0.24 -2.10 0.22; Si 0.17 -2.23 -1.36; Si 2.10 1.21 -0.99; Si -1.85 1.26 -1.37; Si -1.83 -1.06 -1.96; Si 0.19 2.29 -1.97; Si 2.08 -0.99 -1.97"}, "other site 2": {"energy_over_the_lowest_site_eV": 0.159, "nearest_neighbours_A": "1 H at 1.89, 2 H at 2.08, 1 Si at 2.69, 1 Si at 2.75, 2 Si at 2.91", "height_over_the_clean_slab's_outermost_atom_A": 0.32, "most_displaced_atom_of_the_slab": "H, by 3.02 Å, with its neighbours 1 Zr at 1.89 Å", "adatom's_Hirshfeld_moment_muB": 1.2, "cell's_moment_muB": 2.0, "highest_filled_and_lowest_empty_level_at_the_sampled_k_points_from_the_vacuum_eV": {"r²SCAN+rVV10": [-4.66, -4.05]}, "atoms_around_the_adatom_A": "Zr 0.00 0.00 0.00; H 0.12 0.00 1.89; H -0.03 2.05 -0.35; H -1.79 -1.01 -0.34; Si 1.85 -1.08 -1.61; Si 0.04 -0.03 -2.75; Si -0.06 2.18 -1.92; Si -1.92 -1.05 -1.92"}, "other site 3": {"energy_over_the_lowest_site_eV": 0.611, "nearest_neighbours_A": "1 H at 1.96, 1 H at 1.97, 1 H at 2.09, 1 Si at 2.67, 1 Si at 2.69, 1 Si at 2.75, 1 Si at 2.91", "height_over_the_clean_slab's_outermost_atom_A": 0.27, "most_displaced_atom_of_the_slab": "H, by 3.97 Å, with its neighbours 1 Si at 1.74, 1 Zr at 1.96 Å", "adatom's_Hirshfeld_moment_muB": 1.32, "cell's_moment_muB": 2.0, "highest_filled_and_lowest_empty_level_at_the_sampled_k_points_from_the_vacuum_eV": {"r²SCAN+rVV10": [-3.74, -3.28]}, "atoms_around_the_adatom_A": "Zr 0.00 0.00 0.00; H 0.76 -1.74 -0.49; H 1.92 -0.05 -0.43; H -1.64 -1.25 -0.33; Si 0.01 2.14 -1.60; Si 0.02 0.02 -2.69; Si 1.83 -1.12 -1.72; Si -1.86 -1.16 -1.90"}, "rearranged structure": {"energy_over_the_lowest_site_eV": -0.578, "nearest_neighbours_A": "1 H at 1.88, 1 H at 2.10, 1 H at 2.13, 2 Si at 2.59, 1 Si at 2.61, 1 Si at 3.04, 2 Si at 3.06", "height_over_the_clean_slab's_outermost_atom_A": -0.16, "most_displaced_atom_of_the_slab": "H, by 3.21 Å, with its neighbours 1 H at 0.80, 1 H at 1.79, 1 Zr at 2.10 Å", "adatom's_Bader_charge_e": 1.66, "adatom's_Hirshfeld_moment_muB": 0.0, "highest_filled_and_lowest_empty_level_at_the_sampled_k_points_from_the_vacuum_eV": {"r²SCAN+rVV10": [-4.93, -3.71]}, "atoms_around_the_adatom_A": "Zr 0.00 0.00 0.00; H -0.02 0.89 1.65; H 0.10 -0.88 1.90; H 0.12 -1.55 1.46; Si 1.97 1.13 -1.24; Si -1.97 1.13 -1.24; Si 0.00 -2.26 -1.30; Si 0.00 2.18 -2.12; Si 1.89 -1.09 -2.14; Si -1.89 -1.09 -2.14"}}, "in_the_other_searches": {"rev-vdW-DF2": {"lowest site": {"nearest_neighbours_A": "1 H at 1.88, 1 H at 2.21, 1 Si at 2.60, 1 Si at 2.61, 1 Si at 2.69, 1 Si at 2.71, 1 Si at 2.98, 1 Si at 3.00", "size_of_the_adatom's_moment_muB": 0.0}}, "PBEsol": {"lowest site": {"nearest_neighbours_A": "1 H at 1.88, 1 H at 2.15, 1 Si at 2.59, 1 Si at 2.60, 1 Si at 2.66, 1 Si at 2.70, 1 Si at 2.95, 1 Si at 2.96", "size_of_the_adatom's_moment_muB": 0.0}}}, "clean_surface": {"band_edges_on_a_Γ_centred_3x3_mesh_from_the_vacuum_eV": {"r²SCAN+rVV10": [-4.92, -3.63], "HSE06+D3(BJ)": [-5.15, -3.44]}, "the_same_at_the_k_points_of_the_adatom's_runs,_which_can_miss_the_edges": {"r²SCAN+rVV10": [-4.92, -3.63], "HSE06+D3(BJ)": [-5.15, -3.44]}}, "free_atom": {"moment_muB": {"r²SCAN+rVV10": 4.0, "rev-vdW-DF2": 2.0, "PBEsol": 4.0, "HSE06+D3(BJ)": 4.0}, "note": "Each is that method's lowest state, while the real atom has 2 unpaired electrons (by ASE's table)."}, "notes_on_the_results": {"doubts": ["The search in r²SCAN+rVV10, rev-vdW-DF2 and PBEsol stopped at its limit of paths or time, with rival routes untraced, so a barrier may be too high.", "r²SCAN+rVV10 converged on a lower minimum than the one given, which the search's last paths don't include, so it may have missed a lower site.", "The search met a structure in which the atom has gone beneath the surface, or displaced or reacted with its atoms, and which is 0.58 eV lower in r²SCAN+rVV10, 0.55 eV lower in rev-vdW-DF2 and 0.54 eV lower in PBEsol. So any barriers are those of a metastable adatom, and the barrier to that structure, which wasn't calculated, may be lower.", "In r²SCAN+rVV10 a path between sites that is lower than the hop leads down into a rearranged structure, on the corrected potential. It wasn't counted as a hop, so the atom may well sink or react before it hops, and no rates are given.", "At the lowest site one Si–H bond has gone from 1.50 to 4.06 Å, with that H 1.87 Å from the adatom. So the adsorption energy includes a partial or whole reaction with the surface, and a hop may break and remake such bonds.", "In r²SCAN+rVV10 the other site 1 has partly filled or nearly touching levels, so the energy and moment there may depend on the cell and the k-mesh, and no polaron was sought."]}, "run_times": ["r²SCAN+rVV10 relaxation of a clean slab (72 atoms): 49 s on 16 vCPUs (AMD EPYC).", "search for sites and paths on the learned potential PET-MAD-S v1.6.0 (73 atoms): 1,336 s on 8 vCPUs (AMD EPYC).", "r²SCAN+rVV10 single points that steer the search in the DFT code, 103 runs (73 atoms): 63 to 590 s each on 16 vCPUs (AMD EPYC, AMD EPYC 9755, Intel Xeon, Intel Xeon 6975P-C, Intel Xeon Platinum 8259CL, Intel Xeon Platinum 8488C).", "search for sites and paths on the learned potential PET-OMat-S v1.0.0, corrected to the DFT points so far, 25 runs (73 atoms): 950 to 19,869 s each on 16 vCPUs (AMD EPYC, Intel Xeon).", "r²SCAN+rVV10 points that settle a minimum, and its search for lower states, in the DFT code, 14 runs (73 atoms): 286 to 801 s each on 16 vCPUs (AMD EPYC, AMD EPYC 9755, Intel Xeon, Intel Xeon 6975P-C).", "r²SCAN+rVV10 points that settle a saddle, and its search for lower states, in the DFT code, 25 runs (73 atoms): 146 to 1,065 s each on 16 vCPUs (AMD EPYC, AMD EPYC 9755, Intel Xeon, Intel Xeon 6975P-C).", "search for sites between the caps, on the learned potential PET-MAD-S v1.6.0 (73 atoms): 72 s on 16 vCPUs (AMD EPYC).", "search for sites between the caps, on the learned potential PET-OMat-S v1.0.0 (73 atoms): 50 s on 16 vCPUs (AMD EPYC).", "r²SCAN+rVV10 single points that steer the search in the DFT code, 17 runs (73 atoms): 10 to 31 s each on one H100.", "r²SCAN+rVV10 points that settle a saddle, and its search for lower states, in the DFT code, 5 runs (73 atoms): 31 to 148 s each on one H100.", "r²SCAN+rVV10 single point of a clean slab, with the search for lower states, in the DFT code (72 atoms): 60 s on 16 vCPUs (AMD EPYC).", "r²SCAN+rVV10 states of a free atom in the DFT code (1 atoms): 112 s on 8 vCPUs (AMD EPYC).", "r²SCAN+rVV10 single point of a clean slab, for its band edges, in the DFT code (72 atoms): 6 s on one H200.", "rev-vdW-DF2 relaxation of a clean slab, 2 runs (72 atoms): 23 to 64 s each on 16 vCPUs (AMD EPYC).", "rev-vdW-DF2 single point of a clean slab, with the search for lower states, in the DFT code (72 atoms): 39 s on 16 vCPUs (AMD EPYC).", "rev-vdW-DF2 states of a free atom in the DFT code (1 atoms): 83 s on 8 vCPUs (AMD EPYC).", "rev-vdW-DF2 points that settle a minimum, and its search for lower states, in the DFT code, 4 runs (73 atoms): 37 to 63 s each on one H100.", "rev-vdW-DF2 single points that steer the search in the DFT code, 32 runs (73 atoms): 10 to 33 s each on one H100.", "rev-vdW-DF2 points that settle a saddle, and its search for lower states, in the DFT code, 6 runs (73 atoms): 26 to 89 s each on one H100.", "PBEsol relaxation of a clean slab, 2 runs (72 atoms): 12 to 44 s each on 16 vCPUs (AMD EPYC).", "PBEsol single point of a clean slab, with the search for lower states, in the DFT code (72 atoms): 54 s on 16 vCPUs (AMD EPYC).", "PBEsol states of a free atom in the DFT code (1 atoms): 55 s on 8 vCPUs (AMD EPYC).", "PBEsol points that settle a minimum, and its search for lower states, in the DFT code, 8 runs (73 atoms): 30 to 47 s each on one H100.", "PBEsol single points that steer the search in the DFT code, 43 runs (73 atoms): 12 to 36 s each on one H100.", "PBEsol points that settle a saddle, and its search for lower states, in the DFT code, 4 runs (73 atoms): 39 to 65 s each on one H100.", "HSE06+D3(BJ) single point of a clean slab, with the search for lower states, in the DFT code (72 atoms): 23 s on one H100.", "HSE06+D3(BJ) states of a free atom in the DFT code (1 atoms): 553 s on 8 vCPUs (Intel Xeon).", "HSE06+D3(BJ) single point of a clean slab, for its band edges, in the DFT code (72 atoms): 10 s on one H100.", "HSE06+D3(BJ) single points, with the search for lower states, in the DFT code (73 atoms): 29 s on one H100."]}